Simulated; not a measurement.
{"formula": "MoO2", "space_group": "P4_2/mnm", "property": "relaxed structure and ground state", "method": {"name": "r²SCAN+U (U = 2.7 eV on Mo)", "program": "our DFT code", "in_general": "The crystal is relaxed with density functional theory in our DFT code, a plane-wave PAW code, using r²SCAN+U, with spin. That is r²SCAN, a meta-GGA functional, with Dudarev's U of 1.4 eV on Ti, 1 eV on V, 1 eV on Cr, 1.7 eV on Mn, 2.5 eV on Fe, 2.3 eV on Co, 2.4 eV on Ni, 2.7 eV on Mo and 3 eV on W. DFT starts from a learned potential's guess (PET-MAD or PET-OMat) where that lies near the starting structure, and from the starting structure too where the guess goes far. A few collinear magnetic orders are tried wherever a moment survives, and the relaxation keeps the starting symmetry unless such an order, or an order of the orbitals, lowers it. All this is at 0 K, for perfectly ordered crystals, without zero-point energy, spin–orbit coupling or long-range dispersion forces. Each U acts on the metal's d orbitals, made orthogonal to its neighbours' orbitals. Shinagawa et al. fitted the values to oxides' enthalpies and cathodes' voltages (2026, arXiv:2611.35542), and we refitted V's and Fe's to measured enthalpies, since theirs act on other orbitals and are too strong on these. With a U the d electrons can settle in several states. So where a magnetic ion's electrons have a choice of orbitals, or a magnet has little or no gap, our DFT code searches for the lowest state within the cell. Where its orbitals have less symmetry than the crystal, the atoms are free to follow. Bonding puts some charge into orbitals that are formally empty, most often under 0.4 of an electron for each orbital and spin, but up to about 0.75 in those that point at the anions around trivalent or tetravalent Mn or Ni. So a d shell's printed occupations add up to more than its ion's count, by about 0.3 for a divalent ion in an oxide, 1 for a trivalent one, 2 for a tetravalent one, and 2 to 4.5 where it is formally empty.", "caveats": ["The reference energies of O₂, F₂, Cl₂ and each metal with a U, and most values of U, were fitted to measured formation enthalpies, which may have included this crystal's."]}, "caution": "Some of these results are doubtful; see the notes after them.", "structure": {"cell": {"a": 4.655, "c": 3.201}, "sites": [["Mo", "2a", 0, 0, 0], ["O", "4f", 0.3033, 0.3033, 0]], "relaxed_in": "r²SCAN+U (U = 2.7 eV on Mo)", "starting_structure": "a calculated one from the Materials Project", "before_relaxation": {"space_group": "P2_1/c", "cell": {"a": 5.541, "b": 4.869, "c": 5.641, "beta": 120.18}, "sites": [["Mo", "4e", 0.2299, 0.0078, 0.2132], ["O", "4e", 0.1118, 0.719, 0.3777], ["O", "4e", 0.3906, 0.1979, 0.5917]]}}, "values": {"volume_Å3_per_atom": 11.56, "density_g_per_cm3": 6.13, "formation_energy_eV_per_atom": -2.053, "band_gap_eV": 0.0, "magnetic_order": "ferromagnetic", "net_spin_moment_μB_per_formula_unit": 2.0, "largest_atomic_spin_moment_μB": 1.24}, "notes_on_the_results": {"notes": ["Relaxed MoO₂: space group P4_2/mnm, 6 atoms in the primitive cell, 11.56 Å³ per atom, 6.13 g/cm³", "The crystal began in space group P2_1/c with 12 atoms in the primitive cell, and ended within 0.03 Å of this higher symmetry.", "Neighbours: Mo has 6 O (2 at 2.00 and 4 at 2.06 Å) [MoO₆ octahedron, angles 78 to 102°]. O has 3 Mo (1 at 2.00 and 2 at 2.06 Å). The shortest Mo–Mo distance is 3.20 Å.", "DFT ends in this structure from a learned potential's guess, which lay near the starting structure.", "Formation energy: −2.053 eV per atom, from Mo's fitted energy and O₂'s fitted energy.", "In r²SCAN+U, our DFT code puts Mo₂O₃, of which our lists have no measured sample, 0.2 eV per Mo below a mixture of Mo and MoO₂, with the metal at its fitted energy. VASP, whose U acts on other orbitals, puts it 0.1 eV above. So the energy of a reaction in which trivalent Mo changes its valence is unsure by a few tenths of an eV per Mo. The U also works against Mo–Mo bonds, and removes the pairs of MoO₂'s measured structure.", "Magnetism: ferromagnetic, with a net moment of 2.00 μB per formula unit (μ₀M = 0.672 T). The moments within atomic spheres, whose radii are about 0.4 of each atom's shortest bond and so grow with it, are Mo 1.24, O −0.06 μB.", "This is the lowest state found from 26 collinear starts. On one structure close to the final one, rougher runs with fewer k-points give the states these energies in meV per Mo, by the share of Mo–Mo pairs that are opposed: parallel, 0; all at 3.14 Å, none at 3.20 Å, 1/4 at 3.67 Å and all at 5.75 Å, +39; none at 3.14 Å, all at 3.20 Å, 1/4 at 3.67 Å and none at 5.75 Å, +62; all at 3.14 Å, all at 3.20 Å, half at 3.67 Å and all at 5.75 Å, +86. An order that turns over less often, as with two layers up and two down, or unevenly, as with one spin in four, lies closer to parallel spins, at +58 meV per Mo with the full k-points, but isn't counted as the best other state. The list leaves out further states, from +87 up.", "Occupations of the d shells' natural orbitals, out of 1 for each spin, with U = 2.7 eV on Mo: Mo, majority 0.98, 0.86, 0.54, 0.37, 0.35 and minority 0.31, 0.29, 0.15, 0.14, 0.11.", "These electrons may settle in several states, and this is the lowest that a search found in this cell.", "Band gap (r²SCAN+U): none, so it is a metal. Its electrons could fill whole bands, but these overlap the next by at least 1.52 eV. The density of states at the Fermi level, averaged over about 0.1 eV, is 0.10 per eV per atom. Its spin polarisation is 100%, in favour of the majority spin. It is a half-metal: the minority spin has a gap of 4.08 eV, with the Fermi level 2.17 eV above the gap's lower edge."]}, "run_times": {"this_calculation": ["Our DFT code, r²SCAN+U single point, 27 runs: from 7 s (12 atoms, 36 k-points, spin-polarised, light settings) to 49 s (12 atoms, 120 k-points, spin-polarised, light settings) on 4 vCPUs, summing to 10 min.", "Our DFT code, r²SCAN+U single point, 21 runs (spin-polarised): from 5 s (12 atoms, 120 k-points, light settings) to 51 s (24 atoms, 336 k-points) on 16 vCPUs, summing to 6.3 min.", "Our DFT code, r²SCAN+U search for the lowest filling of the orbitals, 2 runs (12 atoms, spin-polarised, light settings): 13 s (36 k-points) and 3.0 min (3×3×3 k-mesh) on 4 vCPUs (AMD EPYC).", "Our DFT code, r²SCAN+U relaxation, 15 runs: from 18 s (24 atoms, 144 k-points, spin-polarised, 2 steps) to 40 s (12 atoms, 288 k-points, spin-polarised, 9 steps) on 16 vCPUs (AMD EPYC), summing to 6.8 min.", "Our DFT code, r²SCAN+U single point with band energies (6 atoms, 1,296 k-points, bands at 282 k-points, spin-polarised): 9 s on 16 vCPUs (AMD EPYC).", "Our DFT code, r²SCAN+U single point with band energies (6 atoms, 1,296 k-points, bands at 15 k-points, spin-polarised): 13 s on 4 vCPUs (AMD EPYC).", "Together these used 4.5 vCPU-hours."]}}